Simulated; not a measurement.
{"subject": "A step of wet etching: the Si–N bond of Si(NH₂)₃–N(SiH₃)₂, attacked in water by H₂PO₄⁻, with 3 further water molecules", "context": "The cluster is a free molecule that stands for one site of silicon nitride, with no lattice to hold it. The etchant is met in hot phosphoric acid. Clusters and etchants are crossed systematically, so this needn't be a workable etch, and one step's rate isn't a film's etch rate.", "cluster_smiles": "N[Si:1](N)(N)[N:2]([SiH3])[SiH3]", "etchant_smiles": "[O-:3]P(O)(O)=O", "numbered_atoms": "1 is the centre, 2 leaves it, and 3 or an atom like it attacks. Protons on N, O, S and halogens are free to move, so the names are of the starting forms.", "total_charge": -1, "method": {"search": "A learned potential (OrbMol-v2), with a correction for the solvent that we fitted to DFT, searched at random for the complexes, intermediates and saddles, with protons passing directly or by way of the other molecules. It kept only paths on which the named etchant breaks the named bond, though a water may bind the centre too, and which leave the cluster's other bonds whole. So an attack by another of the molecules, on another bond or on a capping group may be faster. Most of that search ran on a quicker network that we taught to copy the potential, which then refined the lowest. All structures are closed shells, so no path by way of radicals, or of the solid's own electrons and holes, was searched.", "structures_and_vibrations": "B3LYP-D4 in PySCF, in a C-PCM continuum of water with SMD's radii (but at least 2 Å for metals), then converged the lowest candidates, followed each saddle downhill to both its ends by relaxations in short steps, and gave the vibrations, by differences of its forces. Its basis is def2-SVP on H to F, and def2-TZVP on heavier atoms without the main groups' f functions, with diffuse functions on N, chalcogens and halogens. Every structure, vibration and energy here is from DFT or beyond. ", "energies": "Final energies are single points by PySCF, in the def2-TZVPD basis with density fitting, in SMD's continuum of water at 25 °C, with SMD18's radii for Br and I and at least 2 Å for each metal. Elements past Kr have def2's scalar-relativistic core potentials, and there is no other relativity, no spin–orbit coupling and no counterpoise correction. The second continuum is C-PCM, with 1.2 times the van der Waals radii (1.32 Å for H, and at least 2.4 Å for metals) and no surface tensions. The values in a vacuum are on the same structures. There most ions with two or more negative charges don't bind their last electrons, which only the basis holds in. CCSD(T) is a composite estimate of its basis limit in a vacuum, with ωB97M-V's solvation energy added: Hartree–Fock in quadruple zeta, MP2's correlation extrapolated from triple and quadruple zeta (both by PySCF), and Psi4's DLPNO-CCSD(T) less its local MP2 in triple zeta, with its normal cut-offs, but for a tight one on pairs and looser ones on triples. The bases are jun-cc-pV(n+d)Z for H, B to F and Al to Cl, cc-pwCVnZ for the d block, and aug-cc-pwCVnZ less its highest diffuse shell for the heavier p block, with core potentials from Cu on. The d block's outer cores and the heavier p block's d shells are correlated, and other cores are frozen. On 14 small reactions of ours, the local approximation was 0.014 eV (0.6% of their mean size) from canonical CCSD(T) on average, and at most 0.04 eV (3%), and bound every complex a little too weakly.", "charges_and_bond_orders": "Charges, Wiberg's bond orders (both in intrinsic atomic orbitals) and frontier levels are ωB97M-V's in SMD. Atoms are numbered by their lines in that point's own structure, and angles are in degrees.", "free_energies": "A free energy adds to each method's energy the zero-point and thermal terms of a rigid rotor and harmonic oscillator, with Grimme's free-rotor entropy for soft modes, at 1 mol/L. Each state is the lowest arrangement that was found for it, with no symmetry number or entropy of conformers, so values are for one bond. Changes of conformer and of hydrogen bonds, the moves of protons away from an intermediate's centre or within the reactants' and products' complexes, and a metal's uptake of water are all taken to be fast.", "barriers_and_rates": "The barrier is the largest rise in free energy along the path, from the separate reactants, their complex, or any intermediate that is reached before that rise's top. B3LYP-D4, with estimated thermal terms, judges which minima off the path are so reached. But where such a minimum seemed deep enough to raise the barrier, and its way in lay within about 30 kJ/mol of that top, ωB97M-V at 25 °C settles it for all methods. Every method's barrier is along the path that is lowest by ωB97M-V, which needn't be its own lowest. Rates are Eyring's, with no tunnelling or recrossing. The continuum is that of pure water at 25 °C at every temperature, which is a rough stand-in for a hot or concentrated bath, and its own entropy is counted in the energy. Bringing molecules together costs a gas's entropy here, so a barrier from the separate reactants probably grows too fast with temperature, by roughly 15 kJ/mol in 100 K, and these rates give no reliable activation energy."}, "known_errors": "These calculations missed their check against measurements, in every method. On 31 measured rates of molecules in water, ωB97M-V's barriers are 13 kJ/mol (17%) off on average, which is over a hundredfold in rate. It orders 49 of 53 clearly different pairs of molecules' rates rightly, but its differences are about as far off as the measured ones are large. Against 19 etch rates of Si, Ge and their compounds, each taken as one site's barrier, it's 27 kJ/mol (30%) off, and orders only 16 of 21 clear pairs rightly, so it doesn't predict selectivities. Its 22 activation energies are 30 kJ/mol (51%) too low on average. No molecule tested an oxidation, fluoride's attack on Si, or any bond of Si or Ge but Si–O, and nothing tested HfO₂, ZrO₂, a low-k film or any III–V compound but AlN. For Si–N bonds, ωB97M-V's barriers are 38 kJ/mol (40%) too low on average against six etch rates of silicon nitride, and they wrongly make it faster than silica in dilute HF. In our own tests, three new searches in place of the one, with an earlier and less thorough way of following them up, moved 102 barriers by 4 kJ/mol (6%) on average, 13 of them by over 10, and by at most 26. Converging and vibrating the structures again in a triple-zeta basis on every atom moved 21 smaller cases' barriers by 1.2 kJ/mol (1.4%) on average, and by at most 4. The forces leave out the grid's response. Adding it, on a finer grid, moved 34 structures' free energies by 0.3 kJ/mol on average (0.4% of a typical barrier), and by at most 3.", "separate_reactants": {"about": "The zero of every level is the cluster alone at 1 mol/L, and the etchant together with its waters at 1 mol/L, each in the continuum.", "cluster": {"centre": "Si2", "centre's_charge": 1.73, "centre's_neighbours": [{"atoms": "Si2–N5", "group": "N(Si)(Si), which leaves", "length_ang": 1.753, "bond_order": 0.69, "charge": -1.33, "hydrogen_bonds_accepted": 0}, {"atoms": "Si2–N1", "group": "NH₂", "length_ang": 1.714, "bond_order": 0.82, "charge": -1.05, "hydrogen_bonds_accepted": 0, "angle_from_the_leaving_atom": 118}, {"atoms": "Si2–N3", "group": "NH₂", "length_ang": 1.719, "bond_order": 0.8, "charge": -1.04, "hydrogen_bonds_accepted": 0, "angle_from_the_leaving_atom": 104}, {"atoms": "Si2–N4", "group": "NH₂", "length_ang": 1.718, "bond_order": 0.8, "charge": -1.04, "hydrogen_bonds_accepted": 0, "angle_from_the_leaving_atom": 104}], "highest_filled_eV": -9.353, "lowest_empty_eV": 0.843}, "etchant_with_its_waters": {"molecules": "H₂PO₄⁻ + 3 H₂O", "highest_filled_eV": -10.132}}, "mechanism": "associative: the centre takes a new group, and the bond breaks afterwards", "lowest_path_found": [{"point": "the reactants' complex", "molecules": "Si₃H₁₂N₄ + H₂PO₄⁻ + 3 H₂O", "free_energy_at_25_C_kJ_per_mol": {"ωB97M-V": 13.0, "PBE0-D3(BJ)": 1.2, "r²SCAN-D4": 3.0, "LC-ωPBE-D3(BJ)": 7.1, "ωB97M-V in C-PCM": 18.3}, "energy_without_thermal_terms_by_ωB97M-V_kJ_per_mol": -47.7, "centre": "Si2", "centre's_charge": 1.74, "centre's_neighbours": [{"atoms": "Si2–N5", "group": "N(Si)(Si), which leaves", "length_ang": 1.735, "bond_order": 0.74, "charge": -1.33, "hydrogen_bonds_accepted": 0}, {"atoms": "Si2–N1", "group": "NH₂", "length_ang": 1.712, "bond_order": 0.82, "charge": -1.02, "hydrogen_bonds_accepted": 1, "angle_from_the_leaving_atom": 108}, {"atoms": "Si2–N3", "group": "NH₂", "length_ang": 1.739, "bond_order": 0.76, "charge": -0.99, "hydrogen_bonds_accepted": 1, "angle_from_the_leaving_atom": 115}, {"atoms": "Si2–N4", "group": "NH₂", "length_ang": 1.741, "bond_order": 0.76, "charge": -1.0, "hydrogen_bonds_accepted": 1, "angle_from_the_leaving_atom": 111}]}, {"point": "saddle 1", "what": "Between the two ends of its descents, Si2–O8 forms.", "unstable_mode_per_cm": "92i", "that_mode_mostly_changes": ["Si2–O8"], "free_energy_at_25_C_kJ_per_mol": {"ωB97M-V": 38.5, "PBE0-D3(BJ)": 39.1, "r²SCAN-D4": 37.0, "LC-ωPBE-D3(BJ)": 32.6, "ωB97M-V in C-PCM": 50.8}, "energy_without_thermal_terms_by_ωB97M-V_kJ_per_mol": -38.2, "centre": "Si2", "centre's_charge": 1.71, "centre's_neighbours": [{"atoms": "Si2–N5", "group": "N(Si)(Si), which leaves", "length_ang": 1.734, "bond_order": 0.76, "charge": -1.31, "hydrogen_bonds_accepted": 0}, {"atoms": "Si2–N1", "group": "NH₂", "length_ang": 1.716, "bond_order": 0.84, "charge": -0.99, "hydrogen_bonds_accepted": 1, "angle_from_the_leaving_atom": 131}, {"atoms": "Si2–N3", "group": "NH₃", "length_ang": 1.861, "bond_order": 0.54, "charge": -0.78, "hydrogen_bonds_accepted": 0, "angle_from_the_leaving_atom": 110}, {"atoms": "Si2–N4", "group": "NH₂", "length_ang": 1.745, "bond_order": 0.75, "charge": -1.04, "hydrogen_bonds_accepted": 0, "angle_from_the_leaving_atom": 99}, {"atoms": "Si2–O8", "group": "O(P)", "length_ang": 2.251, "bond_order": 0.22, "charge": -1.01, "hydrogen_bonds_accepted": 1, "angle_from_the_leaving_atom": 80}]}, {"point": "intermediate 1", "what": "an adduct", "molecules": "Si₃H₁₄PN₄O₄⁻ + 3 H₂O", "free_energy_at_25_C_kJ_per_mol": {"ωB97M-V": -12.8, "PBE0-D3(BJ)": -16.7, "r²SCAN-D4": -20.2, "LC-ωPBE-D3(BJ)": -19.0, "ωB97M-V in C-PCM": -4.7}, "energy_without_thermal_terms_by_ωB97M-V_kJ_per_mol": -91.9, "centre": "Si2", "centre's_charge": 1.71, "centre's_neighbours": [{"atoms": "Si2–N5", "group": "N(Si)(Si), which leaves", "length_ang": 1.819, "bond_order": 0.61, "charge": -1.33, "hydrogen_bonds_accepted": 0}, {"atoms": "Si2–N1", "group": "NH₂", "length_ang": 1.747, "bond_order": 0.77, "charge": -0.99, "hydrogen_bonds_accepted": 1, "angle_from_the_leaving_atom": 97}, {"atoms": "Si2–N3", "group": "NH₃", "length_ang": 2.091, "bond_order": 0.37, "charge": -0.77, "hydrogen_bonds_accepted": 0, "angle_from_the_leaving_atom": 178}, {"atoms": "Si2–N4", "group": "NH₂", "length_ang": 1.744, "bond_order": 0.77, "charge": -1.0, "hydrogen_bonds_accepted": 1, "angle_from_the_leaving_atom": 96}, {"atoms": "Si2–O8", "group": "O(P)", "length_ang": 1.695, "bond_order": 0.61, "charge": -0.97, "hydrogen_bonds_accepted": 0, "angle_from_the_leaving_atom": 91}]}, {"point": "saddle 2", "what": "Between the two ends of its descents, H28 moves from O10 to N5.", "unstable_mode_per_cm": "1062i", "that_mode_mostly_changes": ["N5–H28", "O10–H28"], "free_energy_at_25_C_kJ_per_mol": {"ωB97M-V": 17.4, "PBE0-D3(BJ)": 10.6, "r²SCAN-D4": 5.9, "LC-ωPBE-D3(BJ)": 5.7, "ωB97M-V in C-PCM": 25.8}, "energy_without_thermal_terms_by_ωB97M-V_kJ_per_mol": -39.4, "centre": "Si2", "centre's_charge": 1.7, "centre's_neighbours": [{"atoms": "Si2–N5", "group": "N(Si)(Si), which leaves", "length_ang": 1.974, "bond_order": 0.46, "charge": -1.21, "hydrogen_bonds_accepted": 1}, {"atoms": "Si2–N1", "group": "NH₂", "length_ang": 1.726, "bond_order": 0.8, "charge": -1.03, "hydrogen_bonds_accepted": 0, "angle_from_the_leaving_atom": 92}, {"atoms": "Si2–N3", "group": "NH₃", "length_ang": 1.965, "bond_order": 0.45, "charge": -0.77, "hydrogen_bonds_accepted": 0, "angle_from_the_leaving_atom": 176}, {"atoms": "Si2–N4", "group": "NH₂", "length_ang": 1.721, "bond_order": 0.82, "charge": -1.02, "hydrogen_bonds_accepted": 0, "angle_from_the_leaving_atom": 91}, {"atoms": "Si2–O8", "group": "O(P)", "length_ang": 1.694, "bond_order": 0.61, "charge": -1.0, "hydrogen_bonds_accepted": 0, "angle_from_the_leaving_atom": 90}], "other_changing_bonds": [{"atoms": "N5–H28", "length_ang": 1.287, "bond_order": 0.42}, {"atoms": "O10–H28", "length_ang": 1.227, "bond_order": 0.41}]}, {"point": "intermediate 2", "what": "an adduct", "molecules": "Si₃H₁₄PN₄O₄⁻ + 3 H₂O", "free_energy_at_25_C_kJ_per_mol": {"ωB97M-V": 12.1, "PBE0-D3(BJ)": 9.5, "r²SCAN-D4": 6.8, "LC-ωPBE-D3(BJ)": 1.1, "ωB97M-V in C-PCM": 35.2}, "energy_without_thermal_terms_by_ωB97M-V_kJ_per_mol": -60.0, "centre": "Si2", "centre's_charge": 1.72, "centre's_neighbours": [{"atoms": "Si2–N5", "group": "NH(Si)(Si), which leaves", "length_ang": 2.07, "bond_order": 0.38, "charge": -1.11, "hydrogen_bonds_accepted": 0}, {"atoms": "Si2–N1", "group": "NH₂", "length_ang": 1.715, "bond_order": 0.83, "charge": -1.02, "hydrogen_bonds_accepted": 0, "angle_from_the_leaving_atom": 89}, {"atoms": "Si2–N3", "group": "NH₃", "length_ang": 1.945, "bond_order": 0.47, "charge": -0.77, "hydrogen_bonds_accepted": 0, "angle_from_the_leaving_atom": 179}, {"atoms": "Si2–N4", "group": "NH₂", "length_ang": 1.722, "bond_order": 0.8, "charge": -1.03, "hydrogen_bonds_accepted": 0, "angle_from_the_leaving_atom": 89}, {"atoms": "Si2–O8", "group": "O(P)", "length_ang": 1.67, "bond_order": 0.66, "charge": -1.01, "hydrogen_bonds_accepted": 0, "angle_from_the_leaving_atom": 89}]}, {"point": "saddle 3", "what": "Between the two ends of its descents, Si2–N5 breaks.", "unstable_mode_per_cm": "139i", "that_mode_mostly_changes": ["Si2–N5"], "free_energy_at_25_C_kJ_per_mol": {"ωB97M-V": 14.1, "PBE0-D3(BJ)": 13.4, "r²SCAN-D4": 8.7, "LC-ωPBE-D3(BJ)": 7.4, "ωB97M-V in C-PCM": 36.4}, "energy_without_thermal_terms_by_ωB97M-V_kJ_per_mol": -51.2, "centre": "Si2", "centre's_charge": 1.76, "centre's_neighbours": [{"atoms": "Si2–N5", "group": "NH(Si)(Si), which leaves", "length_ang": 2.491, "bond_order": 0.18, "charge": -1.16, "hydrogen_bonds_accepted": 0}, {"atoms": "Si2–N1", "group": "NH₂", "length_ang": 1.699, "bond_order": 0.86, "charge": -1.02, "hydrogen_bonds_accepted": 0, "angle_from_the_leaving_atom": 83}, {"atoms": "Si2–N3", "group": "NH₃", "length_ang": 1.883, "bond_order": 0.53, "charge": -0.78, "hydrogen_bonds_accepted": 0, "angle_from_the_leaving_atom": 178}, {"atoms": "Si2–N4", "group": "NH₂", "length_ang": 1.707, "bond_order": 0.82, "charge": -1.03, "hydrogen_bonds_accepted": 0, "angle_from_the_leaving_atom": 83}, {"atoms": "Si2–O8", "group": "O(P)", "length_ang": 1.642, "bond_order": 0.71, "charge": -1.0, "hydrogen_bonds_accepted": 0, "angle_from_the_leaving_atom": 83}]}, {"point": "the products' complex", "molecules": "SiH₉PN₃O₅⁻ + Si₂H₇N + 2 H₂O", "free_energy_at_25_C_kJ_per_mol": {"ωB97M-V": -66.5, "PBE0-D3(BJ)": -66.7, "r²SCAN-D4": -75.9, "LC-ωPBE-D3(BJ)": -71.5, "ωB97M-V in C-PCM": -50.4}, "energy_without_thermal_terms_by_ωB97M-V_kJ_per_mol": -133.8, "centre": "Si2", "centre's_charge": 1.79, "centre's_neighbours": [{"atoms": "Si2–N5", "group": "NH(Si)(Si), which leaves", "length_ang": 4.408, "bond_order": 0, "charge": -1.21, "hydrogen_bonds_accepted": 0}, {"atoms": "Si2–N1", "group": "NH₃", "length_ang": 1.952, "bond_order": 0.46, "charge": -0.77, "hydrogen_bonds_accepted": 0}, {"atoms": "Si2–N3", "group": "NH₂", "length_ang": 1.711, "bond_order": 0.83, "charge": -1.03, "hydrogen_bonds_accepted": 0}, {"atoms": "Si2–N4", "group": "NH₃", "length_ang": 1.945, "bond_order": 0.45, "charge": -0.77, "hydrogen_bonds_accepted": 0}, {"atoms": "Si2–O8", "group": "O(P)", "length_ang": 1.663, "bond_order": 0.66, "charge": -1.02, "hydrogen_bonds_accepted": 0}, {"atoms": "Si2–O13", "group": "OH", "length_ang": 1.673, "bond_order": 0.71, "charge": -0.92, "hydrogen_bonds_accepted": 0}]}], "other_minima": [{"point": "intermediate 3", "what": "an adduct", "molecules": "Si₃H₁₄PN₄O₄⁻ + 3 H₂O", "free_energy_at_25_C_kJ_per_mol": {"ωB97M-V": -34.4, "PBE0-D3(BJ)": -41.8, "r²SCAN-D4": -43.5, "LC-ωPBE-D3(BJ)": -45.8, "ωB97M-V in C-PCM": -14.3}, "energy_without_thermal_terms_by_ωB97M-V_kJ_per_mol": -116.1, "centre": "Si2", "centre's_charge": 1.73, "centre's_neighbours": [{"atoms": "Si2–N5", "group": "N(Si)(Si), which leaves", "length_ang": 1.753, "bond_order": 0.68, "charge": -1.33, "hydrogen_bonds_accepted": 0}, {"atoms": "Si2–N1", "group": "NH₃", "length_ang": 1.961, "bond_order": 0.45, "charge": -0.76, "hydrogen_bonds_accepted": 0, "angle_from_the_leaving_atom": 95}, {"atoms": "Si2–N3", "group": "NH₂", "length_ang": 1.725, "bond_order": 0.82, "charge": -1.0, "hydrogen_bonds_accepted": 1, "angle_from_the_leaving_atom": 119}, {"atoms": "Si2–N4", "group": "NH₃", "length_ang": 1.977, "bond_order": 0.44, "charge": -0.76, "hydrogen_bonds_accepted": 0, "angle_from_the_leaving_atom": 94}, {"atoms": "Si2–O8", "group": "O(P)", "length_ang": 1.654, "bond_order": 0.7, "charge": -0.99, "hydrogen_bonds_accepted": 0, "angle_from_the_leaving_atom": 111}]}], "ways_into_side_wells": [{"from": "intermediate 1", "to": "intermediate 3", "point": "saddle 4", "what": "Between the two ends of its descents, H21 moves from O14 to N4 and H33 moves from O12 to O14.", "unstable_mode_per_cm": "516i", "that_mode_mostly_changes": ["N4–H21", "O14–H21"], "free_energy_at_25_C_kJ_per_mol": {"ωB97M-V": 16.9, "PBE0-D3(BJ)": 2.7, "r²SCAN-D4": -4.5, "LC-ωPBE-D3(BJ)": 3.9, "ωB97M-V in C-PCM": 35.0}, "energy_without_thermal_terms_by_ωB97M-V_kJ_per_mol": -56.0, "centre": "Si2", "centre's_charge": 1.71, "centre's_neighbours": [{"atoms": "Si2–N5", "group": "N(Si)(Si), which leaves", "length_ang": 1.818, "bond_order": 0.61, "charge": -1.33, "hydrogen_bonds_accepted": 0}, {"atoms": "Si2–N1", "group": "NH₃", "length_ang": 2.081, "bond_order": 0.38, "charge": -0.77, "hydrogen_bonds_accepted": 0, "angle_from_the_leaving_atom": 179}, {"atoms": "Si2–N3", "group": "NH₂", "length_ang": 1.733, "bond_order": 0.81, "charge": -1.0, "hydrogen_bonds_accepted": 1, "angle_from_the_leaving_atom": 95}, {"atoms": "Si2–N4", "group": "NH₂", "length_ang": 1.796, "bond_order": 0.66, "charge": -0.92, "hydrogen_bonds_accepted": 1, "angle_from_the_leaving_atom": 96}, {"atoms": "Si2–O8", "group": "O(P)", "length_ang": 1.672, "bond_order": 0.66, "charge": -0.98, "hydrogen_bonds_accepted": 0, "angle_from_the_leaving_atom": 92}], "other_changing_bonds": [{"atoms": "N4–H21", "length_ang": 1.424, "bond_order": 0.32}, {"atoms": "O12–H33", "length_ang": 1.457, "bond_order": 0.24}, {"atoms": "O14–H21", "length_ang": 1.129, "bond_order": 0.52}, {"atoms": "O14–H33", "length_ang": 1.057, "bond_order": 0.6}]}], "net_reaction": {"about": "That bond's reaction with the neutral reagent, between separate molecules in the continuum with no explicit water, each at 1 mol/L but for water, which is pure. The form of N[Si](N)(N)OP(=O)(O)O that is used has NH₃(Si) and O(P) in place of the named form's NH₂(Si) and OH(P), since none was found that is clearly lower by ωB97M-V. Against eight measured equilibria, ωB97M-V's net reactions are 28 kJ/mol (109%) too favourable for the four in which HF replaces a borate's OH, and 6 (47%) off on average for the rest.", "smiles": "N[Si](N)(N)N([SiH3])[SiH3] + O=P(O)(O)O >> N[Si](N)(N)OP(=O)(O)O + [SiH3]N[SiH3]", "free_energy_at_25_C_kJ_per_mol": {"ωB97M-V": -74.5, "PBE0-D3(BJ)": -75.7, "r²SCAN-D4": -80.7, "LC-ωPBE-D3(BJ)": -76.0, "CCSD(T)": -74.6, "ωB97M-V in C-PCM": -64.7}, "energy_without_thermal_terms_by_ωB97M-V_kJ_per_mol": -77.4}, "other_saddles_or_held_points": {"about": "These are the structures' own B3LYP-D4 energies, with no thermal terms, above the reactants' complex. None is on the paths above.", "list": [{"between": ["intermediate 3", "an adduct"], "is_a_saddle": true, "energy_kJ_per_mol": -13.2, "changing_bonds_ang": ["Si–O 2.37"]}, {"between": ["the products' complex", "a side reaction's product"], "is_a_saddle": true, "energy_kJ_per_mol": -4.2, "changing_bonds_ang": ["Si–N 2.56", "N–Si 3.00"]}, {"between": ["the products' complex", "an adduct"], "is_a_saddle": true, "energy_kJ_per_mol": -0.6, "changing_bonds_ang": ["Si–N 2.36"]}, {"between": ["an adduct", "an adduct"], "is_a_saddle": true, "energy_kJ_per_mol": 9.4, "changing_bonds_ang": ["N–H 1.28", "O–H 1.23"]}, {"between": ["intermediate 1", "an adduct"], "is_a_saddle": true, "energy_kJ_per_mol": 31.6, "changing_bonds_ang": ["O–H 1.21", "O–H 1.21"]}, {"between": ["an adduct", "an adduct"], "is_a_saddle": true, "energy_kJ_per_mol": 42.3, "changing_bonds_ang": ["Si–O 2.75"]}]}, "starts_in_the_search": 9982, "doubts": ["Some of these results are doubtful; see the notes after them."], "series": ["Si–N(SiH₃)₂, with NH₂ or OH on the centre, in which what changes is the number of OH groups on the centre", "Si–N(SiH₃)₂, with NH₂ or F on the centre, in which what changes is the number of F groups on the centre", "Si(NH₂)₃ bound to N, in which what changes is the group that leaves", "Si(NH₂)₃ bound to SiH₃ through a bridge, in which what changes is the bridge", "Si(NH₂)₃–N(SiH₃)₂ with each etchant"], "structures_ang": {"the separate cluster": ["N 1.807 -1.118 0.863", "Si 0.476 -0.040 0.820", "N 1.180 1.517 1.002", "N -0.638 -0.689 1.956", "N -0.447 0.081 -0.665", "Si -1.771 -1.019 -0.920", "Si 0.114 1.170 -1.901", "H 1.645 -2.122 0.871", "H 2.655 -0.896 0.346", "H 0.599 2.352 0.958", "H 1.931 1.647 1.678", "H -1.552 -0.261 2.090", "H -0.289 -1.055 2.839", "H -2.937 -0.713 -0.053", "H -2.219 -0.906 -2.331", "H -1.373 -2.428 -0.673", "H -0.627 0.890 -3.157", "H -0.118 2.595 -1.552", "H 1.563 0.993 -2.170"], "the reactants' complex": ["N -1.111 -0.666 0.363", "Si 0.518 -0.895 0.836", "N 1.278 0.666 0.742", "N 1.416 -1.860 -0.301", "N 0.529 -1.615 2.415", "Si -0.251 -0.815 3.756", "Si 1.290 -3.161 2.687", "O -0.869 0.386 -2.403", "P 0.547 0.670 -2.855", "O 1.393 -0.689 -2.807", "O 0.726 1.281 -4.213", "O 1.253 1.642 -1.798", "O -2.292 2.580 -1.850", "O -2.084 2.013 0.944", "O -0.900 3.582 -4.211", "H -1.247 -0.397 -0.619", "H -1.792 -1.370 0.642", "H 0.839 1.394 1.311", "H 2.280 0.678 0.944", "H 2.427 -1.927 -0.161", "H 1.057 -2.798 -0.487", "H -0.575 0.573 3.354", "H -1.505 -1.505 4.152", "H 0.646 -0.786 4.938", "H 0.720 -4.215 1.811", "H 2.755 -3.107 2.456", "H 1.040 -3.528 4.103", "H 1.381 -1.140 -1.903", "H 1.233 1.300 -0.841", "H -3.211 2.420 -2.112", "H -1.808 1.733 -2.064", "H -1.765 1.084 0.867", "H -2.184 2.297 0.011", "H -1.434 3.374 -3.418", "H -0.304 2.803 -4.291"], "saddle 1": ["N 0.026 1.836 -0.252", "Si 0.596 0.371 -0.940", "N 2.199 -0.176 -0.168", "N 1.185 1.010 -2.453", "N -0.261 -1.010 -1.542", "Si -0.402 -2.510 -0.664", "Si -1.013 -0.871 -3.110", "O -0.225 -0.446 0.991", "P 0.244 -0.432 2.464", "O 1.735 -0.110 2.527", "O 0.042 -1.958 3.012", "O -0.632 0.397 3.370", "O 2.019 2.594 1.786", "O -2.900 0.009 0.577", "O -2.271 2.230 2.213", "H -0.673 1.826 0.486", "H -0.135 2.611 -0.894", "H 2.475 -1.113 -0.483", "H 2.956 0.455 -0.451", "H 1.535 1.966 -2.492", "H 1.754 0.419 -3.057", "H 0.813 -2.814 0.128", "H -1.618 -2.669 0.164", "H -0.482 -3.576 -1.706", "H -0.080 -1.054 -4.250", "H -1.727 0.418 -3.266", "H -2.030 -1.955 -3.197", "H 2.172 -0.195 0.885", "H 0.568 -2.606 2.516", "H 2.012 1.697 2.190", "H 1.386 2.484 1.041", "H -3.005 0.129 -0.378", "H -1.940 -0.205 0.703", "H -2.684 1.621 1.567", "H -1.640 1.626 2.681"], "intermediate 1": ["N -1.246 1.499 0.794", "Si -0.961 -0.054 0.047", "N -1.306 -0.819 1.963", "N -2.138 -1.243 -0.445", "N -0.616 0.566 -1.627", "Si 0.908 0.232 -2.362", "Si -1.814 1.355 -2.582", "O 0.628 -0.624 0.207", "P 1.710 -1.290 1.160", "O 1.571 -0.714 2.549", "O 3.092 -0.820 0.509", "O 1.643 -2.785 1.029", "O 3.329 1.843 0.671", "O 1.152 1.975 2.299", "O -0.506 -3.668 -0.478", "H -1.362 2.302 0.180", "H -1.886 1.584 1.582", "H -0.572 -0.517 2.612", "H -1.288 -1.842 1.975", "H -2.496 -1.216 -1.396", "H -2.861 -1.579 0.188", "H 0.814 0.729 -3.770", "H 2.056 0.950 -1.754", "H 1.251 -1.209 -2.457", "H -2.279 0.528 -3.732", "H -3.006 1.655 -1.748", "H -1.326 2.640 -3.156", "H -2.209 -0.539 2.355", "H 3.230 0.173 0.552", "H 0.330 1.912 1.748", "H 1.325 1.028 2.529", "H 2.520 2.014 1.223", "H 3.107 2.182 -0.211", "H -1.074 -2.862 -0.502", "H 0.278 -3.386 0.049"], "saddle 2": ["N 1.996 -1.208 -0.211", "Si 0.357 -0.706 -0.414", "N 0.787 0.136 -2.136", "N -0.880 -1.610 -1.198", "N -0.159 -1.441 1.344", "Si -1.887 -1.340 1.725", "Si 0.586 -2.960 1.836", "O -0.025 0.854 0.122", "P 0.452 1.706 1.395", "O 0.628 0.622 2.513", "O -0.678 2.668 1.707", "O 1.773 2.375 1.074", "O -2.443 2.893 -0.304", "O 2.806 2.173 -1.382", "O -1.650 1.761 -2.697", "H 2.700 -0.949 -0.897", "H 2.427 -1.286 0.705", "H 1.075 -0.509 -2.877", "H 1.543 0.829 -2.007", "H -1.295 -2.445 -0.797", "H -1.005 -1.597 -2.206", "H -2.601 -2.534 1.209", "H -2.043 -1.313 3.200", "H -2.478 -0.115 1.154", "H -0.225 -3.536 2.941", "H 0.615 -3.941 0.728", "H 1.957 -2.720 2.341", "H 0.296 -0.463 2.047", "H -0.037 0.662 -2.473", "H -1.786 2.831 0.446", "H -2.629 3.839 -0.401", "H 2.439 2.241 -0.456", "H 3.678 1.767 -1.275", "H -2.376 1.162 -2.925", "H -1.917 2.156 -1.830"], "intermediate 2": ["N -1.359 -2.061 -1.317", "Si -0.449 -0.674 -0.881", "N -0.332 -0.154 -2.751", "N 1.261 -0.611 -0.687", "N -0.625 -1.237 1.103", "Si -2.313 -1.521 1.643", "Si 0.536 -2.485 1.652", "O -1.304 0.720 -0.540", "P -1.035 1.998 0.434", "O -0.437 1.409 1.723", "O -2.386 2.644 0.636", "O -0.032 2.897 -0.299", "O 2.645 2.730 0.140", "O 2.112 1.261 2.486", "O 0.575 2.582 -2.854", "H -1.535 -2.301 -2.288", "H -1.483 -2.876 -0.725", "H 0.062 0.803 -2.852", "H -1.255 -0.128 -3.196", "H 1.682 -0.306 0.187", "H 1.843 -0.301 -1.461", "H -2.621 -2.945 1.383", "H -2.369 -1.262 3.099", "H -3.248 -0.636 0.929", "H 1.829 -1.845 1.963", "H -0.016 -3.103 2.883", "H 0.667 -3.521 0.609", "H -0.386 -0.302 1.531", "H 0.244 -0.785 -3.318", "H 2.659 2.201 0.965", "H 1.674 2.800 -0.046", "H 1.158 1.293 2.191", "H 2.361 0.326 2.440", "H 1.539 2.664 -2.889", "H 0.338 2.723 -1.891"], "saddle 3": ["N -1.321 -2.008 -1.361", "Si -0.429 -0.597 -1.046", "N -0.292 -0.076 -2.849", "N 1.235 -0.594 -0.662", "N -0.679 -1.316 1.326", "Si -2.363 -1.585 1.749", "Si 0.520 -2.516 1.780", "O -1.289 0.707 -0.537", "P -1.008 2.008 0.422", "O -0.411 1.441 1.714", "O -2.363 2.650 0.603", "O -0.008 2.885 -0.337", "O 2.674 2.694 0.083", "O 2.141 1.226 2.430", "O 0.514 2.631 -2.907", "H -1.520 -2.291 -2.318", "H -1.405 -2.792 -0.724", "H 0.069 0.904 -2.935", "H -1.201 -0.088 -3.325", "H 1.567 -0.196 0.212", "H 1.905 -0.402 -1.404", "H -2.695 -2.984 1.385", "H -2.575 -1.419 3.210", "H -3.246 -0.646 1.030", "H 1.812 -1.851 2.058", "H 0.084 -3.234 3.009", "H 0.670 -3.522 0.705", "H -0.427 -0.350 1.633", "H 0.328 -0.679 -3.402", "H 2.689 2.157 0.904", "H 1.703 2.774 -0.096", "H 1.182 1.280 2.150", "H 2.358 0.283 2.412", "H 1.473 2.742 -2.980", "H 0.309 2.766 -1.934"], "the products' complex": ["N 2.101 -0.652 -0.238", "Si 1.345 0.940 0.602", "N 0.702 1.451 -0.899", "N 0.584 2.498 1.483", "N -1.719 -0.843 -2.018", "Si -2.963 0.330 -1.844", "Si -0.855 -1.343 -3.416", "O 0.518 -0.016 1.684", "P -0.435 -1.335 1.664", "O -0.378 -1.900 0.245", "O -1.823 -0.836 2.055", "O 0.190 -2.271 2.696", "O 2.839 1.450 1.158", "O -2.236 1.777 1.736", "O 2.843 -2.308 2.172", "H 2.672 -0.493 -1.072", "H 2.652 -1.202 0.439", "H -2.638 2.090 2.559", "H 0.005 2.187 -0.970", "H 0.795 3.387 1.020", "H 0.932 2.579 2.442", "H -3.862 -0.040 -0.722", "H -3.747 0.387 -3.105", "H -2.469 1.709 -1.572", "H -1.621 -0.947 -4.624", "H -0.653 -2.817 -3.424", "H 0.501 -0.727 -3.510", "H 0.660 0.839 -1.707", "H 3.106 -3.228 2.030", "H 1.301 -1.261 -0.479", "H 3.612 0.916 0.930", "H -1.282 -1.167 -1.129", "H -2.097 0.794 1.870", "H 1.869 -2.348 2.390", "H -0.447 2.400 1.552"], "intermediate 3": ["N 1.440 -0.958 0.693", "Si 0.231 0.076 -0.455", "N 1.556 1.107 -0.852", "N -0.954 1.334 -1.414", "N -0.142 -1.272 -1.513", "Si 0.960 -1.596 -2.815", "Si -1.612 -2.166 -1.280", "O -0.854 0.159 0.790", "P -0.951 0.548 2.374", "O -1.445 -0.719 3.064", "O -1.950 1.698 2.432", "O 0.462 0.949 2.796", "O 1.517 3.000 1.423", "O -0.034 -2.885 2.414", "O -1.161 3.541 0.591", "H 2.284 -1.308 0.232", "H 0.961 -1.768 1.121", "H 1.661 2.492 0.597", "H 2.519 0.811 -0.714", "H -1.903 0.959 -1.486", "H -0.658 1.564 -2.367", "H 0.976 -0.496 -3.815", "H 0.555 -2.848 -3.496", "H 2.347 -1.754 -2.306", "H -2.785 -1.254 -1.232", "H -1.606 -2.950 -0.020", "H -1.788 -3.103 -2.415", "H 1.498 1.780 -1.613", "H -1.535 2.906 1.259", "H 1.731 -0.372 1.485", "H -0.592 -2.095 2.675", "H 1.139 2.297 2.023", "H -0.625 -3.439 1.882", "H -0.207 3.542 0.823", "H -1.035 2.217 -0.878"], "saddle 4": ["N 1.038 0.772 -2.084", "Si 0.677 0.566 -0.045", "N 2.403 0.646 0.085", "N -0.462 1.932 -0.293", "N 0.382 0.383 1.739", "Si -0.172 -1.140 2.334", "Si 0.879 1.585 2.871", "O -0.065 -0.893 -0.385", "P -0.694 -1.833 -1.545", "O 0.441 -2.692 -2.071", "O -1.813 -2.608 -0.865", "O -1.245 -0.863 -2.615", "O 2.890 -2.151 -0.958", "O -2.515 0.955 -1.450", "O -3.656 -0.906 0.067", "H 1.336 1.708 -2.370", "H 0.196 0.520 -2.619", "H 2.779 -1.266 -0.552", "H 3.006 1.054 -0.625", "H -0.769 2.381 0.569", "H -1.644 1.419 -0.900", "H 0.660 -2.301 1.927", "H -0.084 -1.074 3.825", "H -1.590 -1.446 2.022", "H 0.965 2.906 2.194", "H -0.080 1.709 4.001", "H 2.219 1.317 3.470", "H 2.850 0.668 0.997", "H -3.489 -0.814 1.017", "H 1.768 0.125 -2.396", "H -3.029 0.400 -0.788", "H 2.004 -2.352 -1.355", "H -2.038 0.210 -2.029", "H -2.989 -1.590 -0.244", "H -0.156 2.675 -0.925"]}, "notes_on_the_results": {"doubts": ["By ωB97M-V, the way into intermediate 3 is within 4 kJ/mol of the highest top still to be crossed, so it's uncertain whether that minimum is reached. Without it the barrier is 38 kJ/mol."]}, "run_times": ["search by a learned potential (OrbMol-v2) plus a model of solvation (35 atoms): 756 s on 32 vCPUs (AMD EPYC).", "convergence of saddles, with the descents to their ends, by B3LYP-D4 in C-PCM water, in PySCF, 21 runs (35 atoms): 95 to 6,081 s each on 16 vCPUs (AMD EPYC, Intel Xeon).", "relaxation of the lowest candidates by B3LYP-D4 in C-PCM water, in PySCF, 6 runs (35 atoms): 87 to 1,442 s each on 16 vCPUs (AMD EPYC, Intel Xeon).", "vibrations by B3LYP-D4 in C-PCM water, in PySCF, 9 runs (35 atoms): 1,145 to 1,709 s each on 32 vCPUs (AMD EPYC, Intel Xeon).", "def2-TZVPD single points in PySCF, in four functionals in SMD water, and in ωB97M-V also in C-PCM and a vacuum, 10 runs (35 atoms): 1,029 to 1,427 s each on 8 vCPUs (AMD EPYC, Intel Xeon).", "search by a learned potential (OrbMol-v2) plus a model of solvation, 6 runs (16 to 19 atoms): 94 to 438 s each on 16 vCPUs (AMD EPYC, Intel Xeon).", "relaxation of the lowest candidates by B3LYP-D4 in C-PCM water, in PySCF, 2 runs (17 to 19 atoms): 192 to 196 s each on 8 vCPUs (AMD EPYC, Intel Xeon).", "vibrations by B3LYP-D4 in C-PCM water, in PySCF, 3 runs (16 to 19 atoms): 207 to 262 s each on 16 vCPUs (AMD EPYC).", "relaxation of the lowest candidates by B3LYP-D4 in C-PCM water, in PySCF, 3 runs (8 to 16 atoms): 53 to 199 s each on 4 vCPUs (AMD EPYC).", "search by a learned potential (OrbMol-v2) plus a model of solvation, 2 runs (8 to 10 atoms): 133 to 161 s each on 4 vCPUs (AMD EPYC).", "vibrations by B3LYP-D4 in C-PCM water, in PySCF, 2 runs (8 to 10 atoms): 79 to 86 s each on 4 vCPUs (AMD EPYC).", "def2-TZVPD single points in PySCF, in four functionals in SMD water, and in ωB97M-V also in C-PCM and a vacuum, 5 runs (8 to 19 atoms): 84 to 296 s each on 4 vCPUs (AMD EPYC)."]}